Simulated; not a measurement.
{"formula": "V3C2As", "space_group": "P6_3/mmc", "property": "Bader charges", "method": {"name": "r²SCAN, with Bader's analysis of the density", "program": "our DFT code", "known_error": "In our tests on over 100 crystals, our DFT code's and VASP's mean charges of an element differed by 0.01 e in the median, and by about 0.3 e at most, in perchlorates, where our DFT code's match a calculation with all the electrons."}, "notes": ["Sites are numbered by element in the order of the structure's list, and are given only where an element's atoms differ by 0.05 e or more.", "A Bader charge is not an oxidation state: in a salt it's usually smaller, and in an alloy it also counts how the atoms share the space.", "Our own script averages the atoms' charges, and gives any maximum of the density on a bond between two like atoms of a non-metal or metalloid to those atoms.", "Electrons between the atoms, as in an electride, count as an atom's unless the density has a maximum there."], "caution": "The crystal's structure or ground state is in some doubt; see the notes after the results.", "structure": {"cell": {"a": 3.042, "c": 16.199}, "sites": [["V", "2a", 0, 0, 0], ["V", "4f", "1/3", "2/3", 0.1355], ["C", "4f", "1/3", "2/3", 0.5743], ["As", "2b", 0, 0, 0.25]], "relaxed_in": "r²SCAN", "starting_structure": "a calculated one from the Open Quantum Materials Database"}, "values": {"mean_charges_e": {"V": 1.43, "C": -1.7, "As": -0.89}, "charges_of_unlike_sites_e": {"V1": 1.55, "V2": 1.37}, "mean_basin_volumes_Å3": {"V": 8.2, "C": 10.9, "As": 18.3}}, "ground_state": {"method": "r²SCAN", "program": "our DFT code", "energy_above_hull_meV_per_atom": 62, "magnetic_order": "ferromagnetic", "kind_of_order_is_decided_in_this_method": false}, "notes_on_the_results": {"notes": ["The remaining notes are on the crystal's structure and ground state.", "The magnetic order is undecided, since the lowest states are too close to rank with confidence. DFT often gives a metal weak moments that the real one lacks, so this one's may not be real."]}, "run_times": {"this_property": ["Our DFT code, r²SCAN single point with Bader charges (12 atoms, 768 k-points, spin-polarised): 21 s on 16 vCPUs (AMD EPYC)."]}}